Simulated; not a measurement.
{"material": "amorphous Ge₅₀Si₂₀S₃₀", "nominal_atomic_percent": {"Ge": 50.0, "S": 30.0, "Si": 20.0}, "how_its_cells_were_made": "A learned potential (a NEP) cooled 6 melts of about 100 atoms (starting temperature 1200 K) at 0.7 K/ps, under 0.3 GPa, and another, PET-MAD, annealed them. VASP, in r²SCAN+rVV10 without spin, then relaxed each glass's atoms and volume at 0 K. The melts were cooled under a load, which was chosen to bring six trial glasses near their measured densities. So fast a quench leaves more disorder than a real glass has, and the composition may really crystallise or unmix.", "cell": "Number 2 of 6. One cell's values scatter about the glass's.", "atoms_in_the_cell": {"Ge": 50, "S": 30, "Si": 20}, "structure": {"method": "A learned potential's quench, last relaxed in r²SCAN+rVV10 by our DFT code.", "cubic_cell_side_angstrom": 13.159, "positions_angstrom": {"Ge": [[11.06, 12.21, 9.53], [2.67, 2.7, 12.77], [5.58, 0.93, 7.07], [2.62, 10.55, 2.74], [10.77, 9.68, 6.5], [11.72, 6.68, 4.29], [4.36, 4.42, 12.17], [1.37, 8.89, 9.13], [3.94, 6.2, 0.72], [6.83, 11.83, 6.68], [0.57, 9.35, 3.32], [7.76, 7.78, 4.77], [11.44, 8.07, 12.15], [11.62, 4.21, 1.03], [11.04, 0.09, 7.27], [5.29, 5.59, 2.72], [9.13, 1.23, 5.79], [3.08, 11.38, 5.0], [5.24, 12.79, 13.0], [12.78, 1.8, 6.79], [7.43, 8.18, 7.18], [10.0, 10.37, 2.68], [6.85, 3.67, 11.84], [7.09, 1.27, 1.99], [12.11, 11.27, 3.49], [4.25, 8.52, 13.15], [4.0, 3.66, 3.62], [3.43, 0.78, 0.99], [10.01, 2.83, 13.0], [6.28, 11.13, 1.34], [1.75, 5.75, 1.73], [7.23, 5.47, 4.25], [13.04, 7.28, 2.28], [12.09, 8.32, 8.13], [11.37, 4.41, 3.53], [12.91, 13.05, 2.06], [12.56, 12.84, 11.46], [10.04, 8.55, 4.41], [0.74, 4.18, 0.18], [12.18, 11.59, 5.9], [2.98, 7.04, 8.11], [11.38, 0.74, 0.32], [5.14, 10.19, 5.82], [2.88, 9.96, 11.27], [8.62, 10.28, 7.54], [9.5, 10.33, 9.77], [0.72, 5.55, 11.27], [2.98, 5.46, 10.25], [0.34, 3.88, 8.2], [8.12, 12.19, 2.64]], "S": [[4.19, 3.85, 5.88], [9.83, 12.22, 0.13], [2.51, 3.43, 9.09], [1.18, 11.29, 12.47], [1.3, 5.53, 6.84], [7.21, 4.62, 0.83], [0.54, 7.82, 11.69], [6.01, 11.17, 9.75], [0.65, 1.65, 3.13], [3.81, 0.48, 9.83], [6.31, 8.09, 12.27], [6.73, 1.88, 5.07], [7.17, 1.87, 8.7], [1.84, 11.1, 8.51], [9.29, 7.15, 1.33], [1.21, 8.63, 5.47], [4.52, 13.12, 4.53], [1.9, 4.5, 3.61], [9.03, 4.05, 3.68], [4.36, 6.95, 4.42], [10.55, 1.09, 3.87], [5.21, 8.63, 7.52], [9.14, 4.75, 7.66], [9.9, 0.88, 10.35], [8.37, 12.2, 4.98], [12.27, 4.88, 9.78], [8.92, 6.79, 10.45], [6.18, 5.33, 9.01], [1.68, 0.86, 6.67], [0.31, 1.31, 10.15]], "Si": [[4.71, 9.59, 2.09], [5.61, 8.63, 4.03], [8.56, 0.01, 11.78], [6.3, 3.85, 5.8], [6.87, 1.32, 12.72], [4.4, 11.89, 11.0], [8.47, 3.15, 1.72], [11.26, 6.55, 0.77], [1.31, 11.89, 6.58], [12.21, 2.31, 4.42], [4.72, 1.38, 2.91], [10.49, 8.18, 9.95], [8.01, 6.34, 8.59], [1.81, 12.22, 1.2], [7.51, 9.76, 12.92], [9.71, 9.17, 0.59], [7.21, 3.78, 7.91], [2.3, 1.78, 10.62], [13.03, 7.1, 6.26], [7.72, 11.13, 11.07]]}}, "density": {"method": "The volume that VASP's r²SCAN+rVV10 gave after the learned potential's quench.", "known_error": "It was about 4% under the measured density in 32 chalcogenide glasses and films.", "g_per_cm3": 3.76}, "thermal_conductivity": {"method": "Calculated by the harmonic theory of Allen and Feldman, in r²SCAN+rVV10 without spin, by our plane-wave PAW DFT code. That relaxed the cell's atoms again at its volume, to 0.003 eV/Å, and found its force constants by perturbation theory, at 300 eV and Γ. They were interpolated to 4×4×4 wavevectors, with the long-ranged forces of the Born charges. A mode's diffusivity sums its couplings to the others by the heat flux, and we gave that sum's delta function a Gaussian's standard deviation of 0.66 meV, which is four spacings of the lower half of the modes. The modes have Bose–Einstein statistics, and the structure is frozen at every temperature. Anharmonicity, the long free paths of sound waves, any electrons' heat and a film's interfaces are left out.", "known_error": "It usually reads low, and it failed its check on changes. For about 35 chalcogenide glasses and films at room temperature, it gave a median of about 0.75 of the measured value, and 0.6 to 1.15 for eight in ten. Most bulk selenides read about 0.7, as did Ge₂Sb₂Te₅, the best-measured film, while one laboratory's films and two Te-rich glasses mostly read high. It followed the changes among bulk Ge–Ga–Se glasses, but among like tellurides it did worse than assuming none. Other temperatures are unchecked, and many such glasses soften or crystallise below 600 K.", "at_300_k_w_per_m_k": 0.319, "along_x_y_and_z_at_300_k_w_per_m_k": [0.317, 0.354, 0.287], "by_temperature_w_per_m_k": {"100 K": 0.258, "150 K": 0.292, "200 K": 0.307, "250 K": 0.315, "300 K": 0.319, "400 K": 0.324, "500 K": 0.326, "600 K": 0.328}}, "dielectric_response": {"method": "Perturbation theory in r²SCAN+rVV10 by our DFT code, on one shifted k-point, with the ions' part from the harmonic modes at Γ. One soft mode can dominate that part in a cell.", "known_error": "These weren't checked against measurements, and defect levels in a quenched cell's gap can inflate them. In 99 chalcogenide cells the electronic constant was a median 6% above that of a method in VASP, and the static one 9%. In this cell, the program warned that the k-points may be too few for this response.", "electronic_dielectric_constant": 13.5, "static_dielectric_constant": 18.9, "mean_born_charges_e": {"Ge": 0.73, "S": -2.2, "Si": 1.49}}, "run_times": ["r²SCAN+rVV10 relaxation, perturbation theory with a field and Allen–Feldman sums in our DFT code (100 atoms): 364 s on 16 vCPUs (AMD EPYC)."]}